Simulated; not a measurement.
{"material": "amorphous Zr₀.₈La₀.₂O₁.₉ on monolayer WSe₂", "family": "amorphous insulators on monolayer channels", "design": {"channel": "WSe2", "host": "Zr", "guest": "La", "share": 0.2, "nitrogen": 0}, "what": "one periodic stack of amorphous Zr₀.₈La₀.₂O₁.₉ and monolayer WSe₂, with two interfaces", "formula": "La8W12Zr32H8O80Se24", "method": "A stack is periodic, with one perfect trigonal prismatic sheet of 12 formula units between the two faces of a film of the insulator. The film was melted and quenched alone by the learned potential PET-MAD, with every mass set to 25 u, and four hydrogens on each face, which extra anions balance (two H₂O in an oxide). Restraints kept it within 21 Å, the anions apart, and each hydrogen on an anion near its face. That potential, with D3's dispersion, laid the sheet on the film and set the stack's height. Then r²SCAN+rVV10 relaxed its atoms for up to about eight steps at Γ, and r²SCAN at one other k-point lined up the sheet and the film's middle by the potentials at their atoms. The insulator's edges are medians over 6 cells of the glass alone, which PET-MAD quenched and r²SCAN relaxed. They are from PBE0 with 1/ε∞ of exact exchange, in one snapshot of PET-MAD's zero-point and 300 K vibrations. The sheet is cut from the 2H crystal, as r²SCAN+rVV10 relaxes that. Its edges are the free sheet's in HSE06, each moved as spin–orbit coupling moves r²SCAN's. The code is our DFT code, but for the crystal, the spin–orbit shifts and the glass's ε∞, which are VASP's.", "check_against_measurements": {"summary": "This method failed its check, against 20 barriers for holes by photoemission on MoS₂ and WS₂ of one or more layers. A change of insulator was 1.31 eV off (root mean square), where 0.5 was allowed and predicting no change gives 1.28. The values were 1.0 eV off, and the worst, one each of TiO₂ and ZnO, 2.5 eV. Three changes of channel on silica were 0.95 eV off, against 0.57. Six conduction edges by internal photoemission were from 0.4 eV too low to 1.4 eV too high. These figures are from before hydrogen was tethered to the anions in the melt. The channel's gap, which the barrier for electrons subtracts, is unchecked, as are the density, the permittivity and the bonds.", "properties": {}}, "caveats": ["The barriers rest on the dipoles of the film's faces, which the potential and the assumed amount of hydrogen set, and the standard errors leave that out. The potential feels no long-range field, and nothing keeps a film unpolarised. So a stack's barriers are for the film's middle, between faces whose own can differ by 2 eV. An insulator that is grown on a sheet may meet it quite differently, and its screening of the sheet's gap isn't included.", "A stack has a gap if r²SCAN gives it over 0.3 eV at its one k-point. The others are averaged in, and the mean is unsound if they are the majority.", "By our own rule, a cell is partly crystallised if its cations' strongest Bragg peak is over half a perfect crystal's. Glassy ones have 0.15 to 0.4 of it, and some lie between.", "The hybrid's gaps of these glasses can miss those of real films by about 2 eV either way. Silica's is 9.9 eV against a measured 8.9 (Afanas'ev and Stesmans, 2000).", "The quick quench leaves defects in some films, such as molecules of water, or silicon with under four anions."], "this_stack": {"electron_barrier_ev": 1.622, "hole_barrier_ev": 2.324, "r2scan_gap_at_one_k_point_ev": 2.234}, "mean_of_all_stacks": {"electron_barrier_ev": 1.833, "hole_barrier_ev": 2.112, "percent_with_a_gap": 100.0}, "partly_crystallised": false, "strongest_bragg_peak_of_the_cations": 0.23, "closest_pair_across_without_hydrogen": {"atoms": "Se–O", "angstrom": 2.99}, "hydrogens_on_no_anion": 0, "oxygens_with_two_or_more_hydrogens": 1, "quench_ps": 14.4, "structure_from_learned_potential": {"lattice_angstrom": [[11.424, 0.0, 0.0], [-5.712, 9.894, 0.0], [0.0, 0.0, 23.923]], "sites_fractional": [["W", 0.1929, 0.6857, 0.0604], ["Se", 0.8602, 0.3525, 0.9896], ["Se", 0.8581, 0.3504, 0.1289], ["W", 0.3596, 0.0192, 0.0591], ["Se", 0.0264, 0.685, 0.9904], ["Se", 0.025, 0.6876, 0.1289], ["W", 0.1959, 0.1877, 0.0591], ["Se", 0.8586, 0.8501, 0.9891], ["Se", 0.8597, 0.8538, 0.1283], ["W", 0.3598, 0.5186, 0.0607], ["Se", 0.0302, 0.1887, 0.9905], ["Se", 0.0265, 0.1851, 0.1273], ["W", 0.525, 0.8501, 0.0592], ["Se", 0.194, 0.52, 0.9908], ["Se", 0.1918, 0.5185, 0.13], ["W", 0.5264, 0.3522, 0.0599], ["Se", 0.1934, 0.0195, 0.9893], ["Se", 0.1929, 0.0203, 0.1277], ["W", 0.6923, 0.685, 0.0597], ["Se", 0.3617, 0.3542, 0.9902], ["Se", 0.3604, 0.3519, 0.1303], ["W", 0.8603, 0.0181, 0.0577], ["Se", 0.525, 0.6834, 0.9901], ["Se", 0.5266, 0.6856, 0.1302], ["W", 0.6928, 0.1854, 0.0585], ["Se", 0.3583, 0.8506, 0.9901], ["Se", 0.3605, 0.8534, 0.1288], ["W", 0.8589, 0.5181, 0.0598], ["Se", 0.5258, 0.1858, 0.9895], ["Se", 0.5271, 0.1846, 0.1283], ["W", 0.0259, 0.8534, 0.0589], ["Se", 0.6927, 0.5184, 0.9904], ["Se", 0.6929, 0.5187, 0.1296], ["W", 0.0268, 0.3535, 0.0596], ["Se", 0.6913, 0.0172, 0.989], ["Se", 0.6942, 0.018, 0.1267], ["La", 0.0506, 0.7017, 0.4253], ["Zr", 0.7007, 0.4647, 0.3683], ["Zr", 0.3184, 0.005, 0.2962], ["O", 0.0415, 0.9889, 0.511], ["O", 0.6798, 0.9533, 0.6861], ["O", 0.5714, 0.3546, 0.4339], ["O", 0.1757, 0.8161, 0.3347], ["O", 0.8475, 0.5136, 0.7481], ["O", 0.9887, 0.22, 0.6615], ["Zr", 0.3686, 0.2531, 0.3914], ["O", 0.6024, 0.3538, 0.568], ["O", 0.8229, 0.5576, 0.4383], ["O", 0.3476, 0.6226, 0.6898], ["O", 0.7367, 0.2608, 0.6399], ["O", 0.9223, 0.8222, 0.2662], ["Zr", 0.8349, 0.7971, 0.3413], ["Zr", 0.0877, 0.1777, 0.3064], ["O", 0.3756, 0.6149, 0.486], ["O", 0.3377, 0.8313, 0.423], ["O", 0.1925, 0.8471, 0.5148], ["O", 0.8496, 0.7502, 0.767], ["O", 0.1957, 0.357, 0.2697], ["O", 0.1479, 0.3124, 0.7505], ["O", 0.6518, 0.6341, 0.3715], ["O", 0.9416, 0.2961, 0.8175], ["Zr", 0.5631, 0.6975, 0.4414], ["Zr", 0.6369, 0.1847, 0.5551], ["Zr", 0.1055, 0.4725, 0.2872], ["O", 0.6759, 0.0479, 0.3743], ["O", 0.5489, 0.8708, 0.4773], ["O", 0.5821, 0.5807, 0.5016], ["O", 0.3417, 0.722, 0.5879], ["O", 0.18, 0.0196, 0.6048], ["La", 0.1834, 0.4408, 0.426], ["Zr", 0.3159, 0.7591, 0.5092], ["O", 0.1296, 0.9466, 0.7327], ["O", 0.4511, 0.0685, 0.5046], ["O", 0.4428, 0.9226, 0.3061], ["Zr", 0.7779, 0.8834, 0.7466], ["O", 0.3642, 0.3957, 0.4417], ["Zr", 0.0666, 0.2254, 0.8267], ["Zr", 0.8232, 0.0649, 0.6236], ["O", 0.9168, 0.9644, 0.6654], ["O", 0.864, 0.185, 0.5529], ["Zr", 0.4426, 0.2192, 0.7975], ["Zr", 0.3253, 0.7485, 0.3426], ["O", 0.9898, 0.8617, 0.398], ["O", 0.7776, 0.91, 0.5676], ["O", 0.496, 0.1917, 0.2614], ["O", 0.6653, 0.8102, 0.2954], ["O", 0.6901, 0.1452, 0.4721], ["O", 0.8582, 0.6582, 0.6645], ["O", 0.3444, 0.2576, 0.5493], ["Zr", 0.0356, 0.7365, 0.2686], ["Zr", 0.5077, 0.0257, 0.4269], ["O", 0.4405, 0.6733, 0.8355], ["O", 0.7165, 0.1761, 0.7457], ["O", 0.9606, 0.3793, 0.454], ["O", 0.201, 0.8958, 0.2342], ["O", 0.2409, 0.1299, 0.3129], ["O", 0.9151, 0.106, 0.2504], ["Zr", 0.2752, 0.9985, 0.673], ["Zr", 0.0333, 0.0393, 0.4322], ["Zr", 0.6978, 0.5555, 0.7364], ["O", 0.9095, 0.0925, 0.8799], ["La", 0.3746, 0.5232, 0.7708], ["O", 0.1554, 0.2264, 0.3865], ["Zr", 0.7547, 0.9973, 0.4952], ["O", 0.6248, 0.4298, 0.669], ["La", 0.9541, 0.8385, 0.589], ["O", 0.6196, 0.0209, 0.5952], ["Zr", 0.3641, 0.4401, 0.5266], ["O", 0.9663, 0.0592, 0.7705], ["O", 0.0164, 0.5549, 0.2465], ["O", 0.9084, 0.0106, 0.3438], ["O", 0.1215, 0.7941, 0.6514], ["La", 0.7172, 0.1204, 0.8378], ["O", 0.2917, 0.2086, 0.6839], ["O", 0.9133, 0.1231, 0.4459], ["Zr", 0.0871, 0.1376, 0.7021], ["O", 0.0023, 0.4985, 0.6176], ["O", 0.8809, 0.6334, 0.3341], ["O", 0.2362, 0.1452, 0.8179], ["Zr", 0.7994, 0.4745, 0.6176], ["O", 0.2407, 0.099, 0.4444], ["Zr", 0.6892, 0.4826, 0.4995], ["O", 0.3793, 0.8898, 0.6787], ["Zr", 0.0038, 0.729, 0.7252], ["O", 0.9887, 0.2968, 0.3384], ["O", 0.1353, 0.5957, 0.4959], ["O", 0.6195, 0.6838, 0.717], ["O", 0.1639, 0.3773, 0.526], ["La", 0.9406, 0.3695, 0.7258], ["La", 0.4821, 0.5758, 0.2948], ["Zr", 0.2559, 0.0486, 0.5247], ["O", 0.1344, 0.5735, 0.3614], ["O", 0.4453, 0.1116, 0.7336], ["Zr", 0.5832, 0.0827, 0.6832], ["O", 0.5291, 0.4217, 0.7815], ["O", 0.4266, 0.6533, 0.3742], ["O", 0.548, 0.1856, 0.848], ["O", 0.6862, 0.9161, 0.8063], ["Zr", 0.4448, 0.3128, 0.6266], ["O", 0.6703, 0.0958, 0.2455], ["O", 0.2397, 0.3882, 0.8582], ["O", 0.3036, 0.6253, 0.2762], ["O", 0.4412, 0.4892, 0.6062], ["Zr", 0.7337, 0.0041, 0.3009], ["Zr", 0.9976, 0.3996, 0.541], ["La", 0.5339, 0.7274, 0.632], ["O", 0.4284, 0.1065, 0.3764], ["O", 0.4621, 0.1325, 0.6239], ["O", 0.7565, 0.3302, 0.3558], ["Zr", 0.2299, 0.693, 0.6607], ["O", 0.5067, 0.3856, 0.3265], ["O", 0.8238, 0.6143, 0.5577], ["O", 0.8083, 0.3842, 0.5362], ["Zr", 0.8397, 0.2433, 0.4003], ["O", 0.7569, 0.8526, 0.4443], ["O", 0.1096, 0.6276, 0.7309], ["H", 0.5811, 0.1894, 0.2621], ["H", 0.5828, 0.033, 0.2302], ["H", 0.5071, 0.2708, 0.2839], ["H", 0.9115, 0.1454, 0.2152], ["H", 0.8837, 0.999, 0.8842], ["H", 0.1846, 0.0579, 0.7987], ["H", 0.521, 0.7618, 0.8326], ["H", 0.2683, 0.4518, 0.8886]]}, "structure_after_r2scan": {"lattice_angstrom": [[11.424, 0.0, 0.0], [-5.712, 9.894, 0.0], [0.0, 0.0, 23.923]], "sites_fractional": [["W", 0.2261, 0.7388, 0.0577], ["Se", 0.893, 0.4058, 0.986], ["Se", 0.8912, 0.4033, 0.1262], ["W", 0.3926, 0.0721, 0.0572], ["Se", 0.0595, 0.7388, 0.9877], ["Se", 0.0566, 0.7369, 0.1266], ["W", 0.2272, 0.2394, 0.057], ["Se", 0.8926, 0.903, 0.9871], ["Se", 0.8929, 0.9067, 0.1271], ["W", 0.3926, 0.572, 0.0574], ["Se", 0.0611, 0.2398, 0.9869], ["Se", 0.0591, 0.2388, 0.1257], ["W", 0.5581, 0.9044, 0.0569], ["Se", 0.227, 0.5732, 0.9872], ["Se", 0.225, 0.5711, 0.1272], ["W", 0.5595, 0.4055, 0.0573], ["Se", 0.226, 0.072, 0.9872], ["Se", 0.2262, 0.0729, 0.1272], ["W", 0.7263, 0.7389, 0.0575], ["Se", 0.3936, 0.4062, 0.9873], ["Se", 0.3932, 0.4055, 0.1275], ["W", 0.8936, 0.0712, 0.0555], ["Se", 0.5592, 0.738, 0.9874], ["Se", 0.5592, 0.7389, 0.1274], ["W", 0.7259, 0.2391, 0.0557], ["Se", 0.3918, 0.9052, 0.9873], ["Se", 0.3932, 0.9059, 0.1274], ["W", 0.8916, 0.5705, 0.0567], ["Se", 0.5579, 0.239, 0.9869], ["Se", 0.5609, 0.2387, 0.1264], ["W", 0.0591, 0.9057, 0.0574], ["Se", 0.7254, 0.5721, 0.9873], ["Se", 0.7263, 0.5718, 0.1273], ["W", 0.0592, 0.406, 0.0564], ["Se", 0.7247, 0.0705, 0.9866], ["Se", 0.7278, 0.0728, 0.1246], ["La", 0.0443, 0.6902, 0.4265], ["Zr", 0.694, 0.4526, 0.3701], ["Zr", 0.3107, 0.997, 0.2962], ["O", 0.0344, 0.9779, 0.5109], ["O", 0.67, 0.9309, 0.6884], ["O", 0.5637, 0.3403, 0.4357], ["O", 0.1691, 0.8077, 0.3343], ["O", 0.8277, 0.4816, 0.7275], ["O", 0.9778, 0.1997, 0.6622], ["Zr", 0.364, 0.2422, 0.3923], ["O", 0.5955, 0.3371, 0.5698], ["O", 0.816, 0.545, 0.4405], ["O", 0.3281, 0.6007, 0.6903], ["O", 0.727, 0.2477, 0.6425], ["O", 0.912, 0.8126, 0.2687], ["Zr", 0.8246, 0.7826, 0.3442], ["Zr", 0.0836, 0.1701, 0.307], ["O", 0.3674, 0.6012, 0.4878], ["O", 0.3317, 0.8196, 0.4232], ["O", 0.1811, 0.8307, 0.5119], ["O", 0.8366, 0.7234, 0.77], ["O", 0.1938, 0.3527, 0.2737], ["O", 0.1349, 0.2924, 0.7516], ["O", 0.6411, 0.6179, 0.3745], ["O", 0.9313, 0.2788, 0.8195], ["Zr", 0.5542, 0.6804, 0.4423], ["Zr", 0.6341, 0.1719, 0.558], ["Zr", 0.0961, 0.464, 0.2879], ["O", 0.6683, 0.0358, 0.3745], ["O", 0.5411, 0.8564, 0.479], ["O", 0.5758, 0.5665, 0.5033], ["O", 0.331, 0.7101, 0.5888], ["O", 0.1756, 0.0042, 0.6037], ["La", 0.1746, 0.4281, 0.4255], ["Zr", 0.3099, 0.7459, 0.5097], ["O", 0.1167, 0.9317, 0.7312], ["O", 0.4431, 0.0517, 0.5064], ["O", 0.4315, 0.91, 0.3033], ["Zr", 0.7679, 0.8635, 0.7483], ["O", 0.3628, 0.392, 0.4394], ["Zr", 0.0569, 0.2083, 0.8292], ["Zr", 0.8123, 0.0449, 0.6249], ["O", 0.9075, 0.9461, 0.6665], ["O", 0.8488, 0.1669, 0.555], ["Zr", 0.4298, 0.1988, 0.7986], ["Zr", 0.3184, 0.7394, 0.3424], ["O", 0.9828, 0.8496, 0.3993], ["O", 0.7672, 0.8932, 0.5676], ["O", 0.4897, 0.1787, 0.2598], ["O", 0.6578, 0.7964, 0.2988], ["O", 0.6835, 0.1331, 0.4731], ["O", 0.8431, 0.6552, 0.6643], ["O", 0.3393, 0.2434, 0.5471], ["Zr", 0.0285, 0.7314, 0.2687], ["Zr", 0.5008, 0.0145, 0.4285], ["O", 0.4258, 0.6512, 0.8373], ["O", 0.7064, 0.1515, 0.7465], ["O", 0.9514, 0.3664, 0.4557], ["O", 0.1899, 0.8944, 0.2343], ["O", 0.2388, 0.1259, 0.3134], ["O", 0.9123, 0.0994, 0.2502], ["Zr", 0.2672, 0.9795, 0.6727], ["Zr", 0.0266, 0.0287, 0.432], ["Zr", 0.6832, 0.5377, 0.7363], ["O", 0.9057, 0.0689, 0.8812], ["La", 0.3608, 0.5026, 0.771], ["O", 0.1498, 0.2162, 0.3875], ["Zr", 0.7469, 0.9829, 0.4952], ["O", 0.6066, 0.4202, 0.6672], ["La", 0.9437, 0.8238, 0.5883], ["O", 0.6097, 0.0049, 0.5996], ["Zr", 0.3548, 0.425, 0.5262], ["O", 0.9541, 0.0393, 0.7721], ["O", 0.0133, 0.5518, 0.2463], ["O", 0.9046, 0.0011, 0.3448], ["O", 0.11, 0.7774, 0.6507], ["La", 0.7074, 0.1022, 0.8388], ["O", 0.2815, 0.1915, 0.6844], ["O", 0.906, 0.1109, 0.4469], ["Zr", 0.0772, 0.1168, 0.704], ["O", 0.0095, 0.4902, 0.6205], ["O", 0.8693, 0.6212, 0.3348], ["O", 0.2236, 0.1288, 0.8186], ["Zr", 0.7874, 0.4597, 0.6241], ["O", 0.2339, 0.0864, 0.4439], ["Zr", 0.6837, 0.4685, 0.5025], ["O", 0.3689, 0.8717, 0.6789], ["Zr", 0.9918, 0.7157, 0.7234], ["O", 0.9833, 0.2877, 0.3402], ["O", 0.1275, 0.5803, 0.4983], ["O", 0.6047, 0.6637, 0.7192], ["O", 0.1537, 0.3582, 0.525], ["La", 0.9312, 0.3451, 0.7252], ["La", 0.4694, 0.559, 0.2972], ["Zr", 0.2472, 0.0328, 0.5236], ["O", 0.1271, 0.565, 0.3618], ["O", 0.4332, 0.0917, 0.735], ["Zr", 0.5699, 0.061, 0.6843], ["O", 0.518, 0.4013, 0.7818], ["O", 0.4164, 0.6419, 0.3759], ["O", 0.5366, 0.1654, 0.8488], ["O", 0.6807, 0.8943, 0.8098], ["Zr", 0.4308, 0.2935, 0.6257], ["O", 0.6567, 0.0681, 0.2451], ["O", 0.2296, 0.3733, 0.8587], ["O", 0.2946, 0.6147, 0.277], ["O", 0.4249, 0.4711, 0.6057], ["Zr", 0.7315, 0.9912, 0.3021], ["Zr", 0.9926, 0.3887, 0.5419], ["La", 0.5178, 0.7117, 0.6343], ["O", 0.4224, 0.0939, 0.3769], ["O", 0.4538, 0.1174, 0.6259], ["O", 0.7514, 0.3196, 0.3568], ["Zr", 0.205, 0.6631, 0.6593], ["O", 0.5022, 0.3727, 0.3271], ["O", 0.8162, 0.5972, 0.5608], ["O", 0.8041, 0.3714, 0.5412], ["Zr", 0.8318, 0.2309, 0.4015], ["O", 0.7482, 0.8386, 0.443], ["O", 0.096, 0.6152, 0.7327], ["H", 0.5736, 0.1745, 0.259], ["H", 0.5603, 0.0023, 0.2466], ["H", 0.5037, 0.2585, 0.2825], ["H", 0.9032, 0.1374, 0.2157], ["H", 0.862, 0.9737, 0.8727], ["H", 0.1705, 0.0395, 0.8013], ["H", 0.5083, 0.7383, 0.8344], ["H", 0.2627, 0.447, 0.885]]}, "definitions": "The barrier for holes is the channel's valence edge less the insulator's, and that for electrons is the insulator's conduction edge less the channel's. By our own rule, the glass's valence edge passes over one filled level for every 20 anions, which in oxides usually puts it 0.2 to 0.7 eV under the highest, and with nitrogen can put it further. Its conduction edge passes over up to as many empty levels that are spread over fewer than ten atoms.", "run_times": ["r²SCAN and HSE06 on the channel in our DFT code, 2 runs (3 to 12 atoms): 24 to 45 s each on 16 vCPUs (AMD EPYC, Intel Xeon).", "melt, quench and vibrations of the glass with PET-MAD, 6 runs (87 atoms): 1,608 to 2,473 s each on 4 vCPUs (AMD EPYC).", "r²SCAN relaxation of the glass in our DFT code, 6 runs (87 atoms): 138 to 310 s each on 16 vCPUs (AMD EPYC, Intel Xeon).", "levels of the glass in our DFT code, once with HSE06 and twice with dielectric-dependent PBE0, 6 runs (87 atoms): 218 to 367 s each on 16 vCPUs (AMD EPYC, Intel Xeon).", "melt and quench of the film with PET-MAD, 16 runs (128 atoms): 1,091 to 3,009 s each on 4 vCPUs (AMD EPYC, Intel Xeon).", "relaxation of the sheet on the film with PET-MAD and D3, 16 runs (164 atoms): 235 to 775 s each on 4 vCPUs (AMD EPYC, Intel Xeon).", "r²SCAN+rVV10 relaxation of the stack in our DFT code, 16 runs (164 atoms): 88 to 210 s each on 16 vCPUs (AMD EPYC, Intel Xeon)."]}